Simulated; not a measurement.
{"formula": "LuTiO3", "space_group": "Cc", "property": "relaxed structure and formation energy", "method": {"name": "r²SCAN+U (U = 1.4 eV on Ti)", "program": "dft", "known_error": "On oxides and halides with a U in our tests, it missed measured formation enthalpies by 0.03 eV per atom and volumes by 1% on average. Its competing phases and elements may have used any of our builds. Put on one zero, their energies agreed within 0.13 meV per atom in nine of ten, but about one magnetic run in fifty ended in another state."}, "notes": ["A learned potential took the relaxation's first steps, and DFT finished it. No distortion of lower symmetry was looked for, except any that an order of spins or orbitals brings, so the crystal may be unstable against one.", "The energies of the metals with a U, and of O₂, F₂ and Cl₂, each have a shift that is fitted to measured formation enthalpies.", "A label such as Lu1 counts that element's sites, in the structure's order.", "The formation energy is relative to hcp Lu (ferromagnetic in r²SCAN, unlike the real metal; the moments lower that metal by about 25 meV per Lu atom), Ti's fitted energy and O₂'s fitted energy.", "In our tests on six oxides and oxyhalides of Ti or V with one d electron, the gap in r²SCAN with a U was 0.1 to 0.7 eV too narrow in three, but about 0.8 too wide in the three whose measured gaps are only 0.1 to 0.2 eV.", "r²SCAN+U can choose the wrong magnetic order, or give one to a crystal that really has none.", "A U can give moments to a compound with one d electron that really has none, as it does the metal SrVO₃, and VO₂, whose ions really pair."], "caution": "Some of these results are doubtful; see the notes after them.", "structure": {"cell": {"a": 10.385, "b": 5.989, "c": 11.792, "beta": 90.39}, "sites": [["Lu", "4a", 0, 0.0035, 0], ["Lu", "4a", 0.1619, 0.4967, 0.4563], ["Lu", "4a", 0.328, 0.0053, 0.0021], ["Ti", "4a", 0.1852, 0.1874, 0.7325], ["Ti", "4a", 0.3307, 0.384, 0.2326], ["Ti", "4a", 0.4721, 0.1896, 0.7332], ["O", "4a", 0.0061, 0.0061, 0.7134], ["O", "4a", 0.0082, 0.347, 0.0707], ["O", "4a", 0.1553, 0.4873, 0.2599], ["O", "4a", 0.1634, 0.1467, 0.9023], ["O", "4a", 0.1647, 0.1937, 0.561], ["O", "4a", 0.317, 0.357, 0.0684], ["O", "4a", 0.3311, 0.0185, 0.2086], ["O", "4a", 0.346, 0.3199, 0.3925], ["O", "4a", 0.4795, 0.1804, 0.8968]], "relaxed_in": "r²SCAN+U (U = 1.4 eV on Ti)", "before_relaxation": {"source": "a guess, made by putting other elements into another crystal's structure, and relaxing or resizing it with learned potentials", "space_group": "Cc", "cell": {"a": 10.354, "b": 5.975, "c": 11.687, "beta": 90.03}, "sites": [["Lu", "4a", 0, 0.0002, 0], ["Lu", "4a", 0.164, 0.4989, 0.4538], ["Lu", "4a", 0.3323, 0.0022, 0], ["Ti", "4a", 0.1876, 0.188, 0.7308], ["Ti", "4a", 0.3327, 0.3774, 0.2309], ["Ti", "4a", 0.477, 0.1885, 0.7307], ["O", "4a", 0.0063, 0.0064, 0.7098], ["O", "4a", 0.012, 0.3469, 0.0661], ["O", "4a", 0.1582, 0.493, 0.2547], ["O", "4a", 0.1665, 0.1393, 0.894], ["O", "4a", 0.1669, 0.1967, 0.5641], ["O", "4a", 0.3172, 0.3514, 0.0643], ["O", "4a", 0.3325, 0.0138, 0.2097], ["O", "4a", 0.3467, 0.3206, 0.3936], ["O", "4a", 0.484, 0.182, 0.8966]]}}, "values": {"formation_energy_eV_per_atom": -3.537, "energy_above_hull_meV_per_atom": 21, "band_gap_eV": 0.87, "gap_is_direct": false, "least_direct_gap_eV": 0.97, "density_g_per_cm3": 7.36, "volume_Å3_per_atom": 12.22, "magnetic_order": "ferromagnetic", "kind_of_order_is_decided_in_this_method": false, "net_moment_μB_per_formula_unit": 0.33, "dimensions_of_bonding": 3, "is_polar": true, "nearest_neighbours_Å": {"Ti–O": 1.93, "Lu–O": 2.19}, "neighbours": {"Lu1, Lu2 and Lu3": "7 O at 2.19 to 2.52 Å [more O from 3.38 Å]", "Ti1": "5 O at 1.97 to 2.16 Å and 2 Ti at 2.98 Å [TiO₅ trigonal bipyramid]", "Ti2": "5 O (1 at 1.93, 3 at 1.95 and 1 at 2.21 Å) and 2 Ti at 2.95 and 2.98 Å [TiO₅ trigonal bipyramid]", "Ti3": "5 O at 1.93 to 2.20 Å and 2 Ti at 2.95 and 2.98 Å [TiO₅ trigonal bipyramid]", "O1 and O7": "3 Ti at 1.94 to 2.21 Å and 1 Lu at 2.44 to 2.52 Å", "O2, O4, O5, O6, O8 and O9": "1 Ti at 1.93 to 2.03 Å and 3 Lu at 2.19 to 2.35 Å", "O3": "3 Ti (1 at 1.95, 1 at 2.00 and 1 at 2.20 Å) and 1 Lu at 2.32 Å"}, "shortest_distances_of_other_pairs_Å": {"Lu–Ti": 3.25, "Lu–Lu": 3.41}, "lowest_mixture_of_other_formulas": [{"formula": "Lu2O3", "space_group": "Ia-3", "share_of_atoms": 0.5, "formation_energy_eV_per_atom": -3.949, "structure_is_from": "the Materials Project"}, {"formula": "Ti2O3", "space_group": "Immm", "share_of_atoms": 0.5, "formation_energy_eV_per_atom": -3.146, "structure_is_from": "OQMD"}], "energy_above_that_mixture_meV_per_atom": 10}, "notes_on_the_results": {"notes": ["The hull is built from a list of measured and predicted phases of these elements, in the same method. Most of those were relaxed by a learned potential and then loosely by DFT, which in a few left the potential's cell as it was. Where a further search of such a phase's structure and magnetic order ended lower and lowers the hull, that result counts.", "The lowest orders that were compared lie within 1 meV per magnetic atom of each other, so in this method the crystal would order only below about 10 K, if at all, unless other pairs of spins couple more strongly.", "Through its 7 O, each Lu shares edges with 6 Lu and 3 Ti, and corners with 3 Ti. Through its 5 O, each Ti shares edges with 3 Lu, and corners with 3 Lu and 6 Ti (Ti–O–Ti 98 to 129°).", "The crystal lies 21 meV per atom above another structure of this formula, one from the Materials Project in space group Pnma. That structure has a formation energy of −3.557 eV per atom and 11.3 Å³ per atom, and is listed with 20 atoms in its primitive cell.", "The relaxed crystal is itself among the listed phases, one built by analogy with a form of LuMnO₃.", "The magnetic order is undecided, since the lowest states are too close to rank with confidence.", "Occupations of the d shells' natural orbitals, out of 1 for each spin, with U = 1.4 eV on Ti: Ti1, majority 0.90, 0.32, 0.22, 0.12, 0.11 and minority 0.25, 0.21, 0.11, 0.10, 0.07; Ti2, majority 0.46, 0.27, 0.15, 0.14, 0.13 and minority 0.42, 0.27, 0.16, 0.15, 0.14; Ti3, majority 0.44, 0.27, 0.17, 0.15, 0.14 and minority 0.45, 0.27, 0.16, 0.13 × 2.", "The electrons with a U may settle in several states, and this is the lowest that a search found in this cell.", "The band gap is indirect, from a point near k = (0.04, 0.56, −0.04) to Γ. Both edges of the gap belong to the majority spin. The least direct gap within one spin lies at Γ. Here k is in the reciprocal axes of the conventional cell."]}, "run_times": {"relaxation_and_ground_state": ["The learned potential PET-MAD, first guess at the structure, which DFT may not use (30 atoms): 13 s on 4 vCPUs (Intel Xeon).", "r²SCAN+U single point, 19 runs: from 19 s (30 atoms, 50 k-points, light settings) to 3.1 min (120 atoms, 16 k-points, spin-polarised, light settings) on 16 vCPUs (AMD EPYC), summing to 29 min.", "r²SCAN+U single point, 2 runs (30 atoms, 16 k-points, spin-polarised, light settings): 32 to 44 s each on 4 vCPUs (AMD EPYC).", "r²SCAN+U search for the lowest filling of the orbitals, 2 runs (30 atoms, 9 k-points, spin-polarised, light settings): 58 s to 4.0 min each on 4 vCPUs (AMD EPYC).", "r²SCAN+U relaxation, 3 runs (30 atoms): from 34 s (120 k-points, 2 steps) to 1.9 min (50 k-points, spin-polarised, 9 steps) on 16 vCPUs (AMD EPYC), summing to 3.1 min.", "r²SCAN+U single point with band energies, 2 runs (30 atoms, 120 k-points, spin-polarised): 93 s (bands at 34 k-points) and 1.8 min (bands at 122 k-points) on 16 vCPUs (AMD EPYC).", "Together these used 9.9 vCPU-hours."]}}